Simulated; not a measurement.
{"formula": "BiFeO3", "space_group": "C2/m", "property": "relaxed structure and formation energy", "method": {"name": "r²SCAN+U (U = 2.5 eV on Fe)", "program": "dft", "known_error": "On oxides and halides with a U in our tests, it missed measured formation enthalpies by 0.03 eV per atom and volumes by 1% on average. Its competing phases and elements may have used any of our builds. Put on one zero, their energies agreed within 0.13 meV per atom in nine of ten, but about one magnetic run in fifty ended in another state."}, "notes": ["A learned potential took the relaxation's first steps, and DFT finished it. No distortion of lower symmetry was looked for, except any that an order of spins or orbitals brings, so the crystal may be unstable against one.", "The values with spin–orbit coupling rest on a further run, with no atom moved and the spins started along c. All the others leave it out. In our tests on four compounds of Pb, formation energies lay 0.12 eV per atom below measured enthalpies on average without the coupling, and 0.03 below with it.", "The hull is built from a list of measured and predicted phases of these elements, in the same method. Most of those were relaxed by a learned potential and then loosely by DFT, which in a few left the potential's cell as it was.", "The energies of the metals with a U, and of O₂, F₂ and Cl₂, each have a shift that is fitted to measured formation enthalpies.", "A label such as Bi1 counts that element's sites, in the structure's order.", "The formation energy is relative to rhombohedral Bi, Fe's fitted energy and O₂'s fitted energy.", "A real form can lie above another if it is made at high pressure or temperature. DFT can also misrank two forms, as r²SCAN puts rutile above anatase, and hcp Co above bcc.", "In our tests on oxides, the gap in r²SCAN with a U missed measured ones by 0.5 eV on average, and was about as often too wide as too narrow.", "With spin–orbit coupling a gap in r²SCAN+U is usually too narrow, so it needn't be nearer the real one than the gap without.", "r²SCAN+U can choose the wrong magnetic order, or give one to a crystal that really has none."], "caution": "Some of these results are doubtful; see the notes after them.", "values": {"formation_energy_eV_per_atom": -1.523, "energy_above_hull_meV_per_atom": 15, "band_gap_eV": 2.49, "gap_is_direct": true, "least_direct_gap_eV": 2.49, "density_g_per_cm3": 8.42, "volume_Å3_per_atom": 12.34, "magnetic_order": "antiferromagnetic", "kind_of_order_is_decided_in_this_method": true, "net_moment_μB_per_formula_unit": 0.0, "formation_energy_with_spin_orbit_eV_per_atom": -1.431, "band_gap_with_spin_orbit_eV": 2.34, "dimensions_of_bonding": 3, "is_polar": false, "nearest_neighbours_Å": {"Fe–O": 1.93, "Bi–O": 2.18}, "neighbours": {"Bi1": "8 O at 2.25 to 2.81 Å [4 more O at 3.35 to 3.44 Å]", "Bi2": "8 O (4 at 2.27 to 2.33 and 4 at 2.83 to 2.97 Å) [3 more O at 3.19 to 3.24 Å]", "Bi3": "4 O (2 at 2.18, 1 at 2.23 and 1 at 2.43 Å) [BiO₄, all to one side, with angles of 74, 76, 99 and 121°]", "Fe1 and Fe2": "6 O at 1.93 to 2.14 Å [FeO₆ octahedron, uneven bonds, angles 78 to 104°]", "O1": "2 Fe at 1.93 Å (166° apart) and 2 Bi at 2.81 Å", "O2, O3, O4 and O5": "2 Fe at 2.02 to 2.09 Å and 2 Bi at 2.23 to 2.47 Å", "O6": "2 Fe at 2.00 and 2.14 Å and 3 Bi (1 at 2.18, 1 at 2.68 and 1 at 2.97 Å)", "O7": "2 Fe at 1.96 and 2.05 Å (155° apart) and 2 Bi at 2.28 and 2.83 Å"}, "shortest_distances_of_other_pairs_Å": {"Bi–Fe": 3.2, "Bi–Bi": 3.54, "Fe–Fe": 3.83}, "lowest_mixture_of_other_formulas": [{"formula": "Bi2O3", "space_group": "P2_1/c", "share_of_atoms": 0.5, "formation_energy_eV_per_atom": -1.373, "structure_is_from": "the Materials Project"}, {"formula": "Fe2O3", "space_group": "R-3c", "share_of_atoms": 0.5, "formation_energy_eV_per_atom": -1.703, "structure_is_from": "the Materials Project"}], "energy_above_that_mixture_meV_per_atom": 15}, "measured": ["Measured on BiFeO3 (R3c): density 8.4 g/cm³.", "Measured on BiFeO3 (R3c): density 8.31 g/cm³ (polycrystal, pycnometer).", "Measured on BiFeO3 (perovskite): saturation moment per atom 0.01 μB (in a saturating field, 5 K, weak ferromagnetism of canted antiferromagnet, epitaxial film, SQUID magnetometry).", "Measured on FeBiO3 (R3c): volume 12.36 Å³/atom (296 K, diffraction).", "Measured on FeBiO3 (R3c): volume 12.47 Å³/atom (295 K, diffraction).", "Measured on FeBiO3 (R3c): volume 12.40 Å³/atom (10 K, diffraction)."], "structure": {"cell": {"a": 17.795, "b": 7.856, "c": 5.581, "beta": 108.44}, "sites": [["Bi", "4i", 0.0836, 0, 0.7753], ["Bi", "4i", 0.2529, 0, 0.5407], ["Bi", "4i", 0.4139, 0, 0.2108], ["Fe", "4e", 0.25, 0.25, 0], ["Fe", "8j", 0.0825, 0.2479, 0.3188], ["O", "4g", 0, 0.2182, 0], ["O", "4h", 0, 0.1828, 0.5], ["O", "4i", 0.1148, 0, 0.4151], ["O", "4i", 0.2298, 0, 0.9189], ["O", "4i", 0.442, 0, 0.6301], ["O", "8j", 0.1534, 0.2896, 0.7032], ["O", "8j", 0.1796, 0.2765, 0.2271]], "relaxed_in": "r²SCAN+U (U = 2.5 eV on Fe)", "before_relaxation": {"source": "a calculated one from the Alexandria database", "space_group": "C2/m", "cell": {"a": 17.938, "b": 7.962, "c": 5.632, "beta": 108.24}, "sites": [["Bi", "4i", 0.083, 0, 0.7796], ["Bi", "4i", 0.2527, 0, 0.5389], ["Bi", "4i", 0.4152, 0, 0.2066], ["Fe", "4e", 0.25, 0.25, 0], ["Fe", "8j", 0.0829, 0.2476, 0.3239], ["O", "4g", 0, 0.2145, 0], ["O", "4h", 0, 0.1821, 0.5], ["O", "4i", 0.1156, 0, 0.4147], ["O", "4i", 0.2276, 0, 0.9189], ["O", "4i", 0.4434, 0, 0.632], ["O", "8j", 0.1529, 0.291, 0.704], ["O", "8j", 0.1799, 0.2792, 0.2281]]}}, "notes_on_the_results": {"notes": ["Through its 8 O, Bi1 shares faces with 2 Fe, edges with 3 Bi and 4 Fe, and corners with 4 Bi and 2 Fe. Through its 8 O, Bi2 shares edges with 4 Bi and 8 Fe, and corners with 2 Bi. Through its 4 O, Bi3 shares edges with 2 Bi and 2 Fe, and corners with 2 Bi (Bi–O–Bi 107°) and 4 Fe. Through its 6 O, Fe1 shares edges with 6 Bi, and corners with 2 Bi and 6 Fe (Fe–O–Fe 152 to 155°). Through its 6 O, Fe2 shares a face with 1 Bi, edges with 4 Bi, and corners with 2 Bi and 6 Fe (Fe–O–Fe 143 to 166°).", "Another structure of this formula, a measured one (COD 2102909) in space group R3c, lies 11 meV per atom below the crystal. That structure has a formation energy of −1.534 eV per atom and 12.5 Å³ per atom, and is listed with 10 atoms in its primitive cell. On its own mesh of k-points, that structure's gap is 2.6 eV in r²SCAN+U (a full calculation may find another magnetic order, and a gap that differs by about 1 eV).", "The relaxed crystal is itself among the listed phases, one from the Materials Project, and the Materials Project or the COD lists a sample in its space group.", "Occupations of the d shells' natural orbitals, out of 1 for each spin, with U = 2.5 eV on Fe: Fe1, majority 1.00 × 3, 0.99 × 2 and minority 0.28, 0.27, 0.10, 0.09, 0.08; Fe2, majority 1.00 × 3, 0.99 × 2 and minority 0.27, 0.25, 0.12, 0.11, 0.09.", "The band gap is direct, at the zone-boundary point k = (0.5, 0.5, −0.5). Here k is in the reciprocal axes of the conventional cell.", "Its band edges weren't searched for again with spin–orbit coupling, so its gap with that may be too wide."]}, "run_times": {"relaxation_and_ground_state": ["The learned potential PET-OMat, first guess at the structure, which DFT may not use (30 atoms): 12 s on 4 vCPUs (AMD EPYC).", "r²SCAN+U single point, 32 runs (spin-polarised): from 9 s (30 atoms, 30 k-points, light settings) to 47 s (30 atoms, 120 k-points) on 16 vCPUs (AMD EPYC), summing to 8.1 min.", "r²SCAN+U single point (30 atoms, 24 k-points, light settings): 16 s on 4 vCPUs (AMD EPYC).", "r²SCAN+U relaxation, 2 runs (30 atoms, 24 k-points, spin-polarised, 6 steps): 24 to 33 s each on 16 vCPUs (AMD EPYC).", "r²SCAN+U single point with band energies, 3 runs (30 atoms, spin-polarised): from 16 s (16 k-points, bands at 18 k-points) to 87 s (120 k-points, bands at 106 k-points) on 16 vCPUs (AMD EPYC), summing to 2.7 min.", "r²SCAN+U+SOC single point with band energies (30 atoms, 16 k-points, bands at 18 k-points): 48 s on 16 vCPUs (AMD EPYC).", "Together these used 3.4 vCPU-hours."]}}